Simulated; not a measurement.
{"formula": "AuIrS2", "space_group": "R-3m", "property": "spin–orbit splittings at the band edges", "method": {"name": "r²SCAN with spin–orbit coupling", "program": "dft", "known_error": "In our tests on 11 semiconductors with no atom heavier than tellurium, r²SCAN's split-off energies were typically 5% under the measured ones (in Carrier and Wei, arXiv:cond-mat/0403409), while its gaps are usually too narrow, and its spin splittings have had only one test against measurement (Sakano et al., arXiv:1205.3005)."}, "notes": ["The bands, and so the gap, were made self-consistent with spin–orbit coupling, with no atom moved.", "The crystal has an inversion, which with time reversal keeps every level twofold, so no band's spins are split.", "Coordinates of k are in the reciprocal axes of the conventional cell.", "The remaining notes are on the crystal's structure and ground state.", "The gap in r²SCAN is typically 20 to 30% too narrow, by our tests."], "structure": {"cell": {"a": 3.582, "c": 20.759}, "sites": [["Au", "3a", 0, 0, 0], ["Ir", "3b", 0, 0, 0.5], ["S", "6c", 0, 0, 0.1109]], "relaxed_in": "r²SCAN", "starting_structure": "a calculated one from the Open Quantum Materials Database"}, "values": {"r²SCAN_gap_without_the_coupling_eV": 1.3, "r²SCAN_gap_with_the_coupling_eV": 1.31, "valence_top_at": "near k = (0, 0.17, 1.33)", "conduction_bottom_at": "near k = (0, 0.32, 0.84)", "valence_spin_splitting_meV": 0, "valence_spin_splitting_coefficient_α_eV_Å": 0, "conduction_spin_splitting_meV": 0, "conduction_spin_splitting_coefficient_α_eV_Å": 0}, "ground_state": {"method": "r²SCAN", "program": "dft", "energy_above_hull_meV_per_atom": 0, "magnetic_order": "none"}, "notes_on_the_results": {"notes": ["Without the coupling, neither edge is a threefold level that lies clear of the other bands, so no split-off energy is given."]}, "run_times": {"this_property": ["r²SCAN+SOC single point with band energies (4 atoms, 196 k-points, with a search for the band edges over many further k-points): 7 s on 16 vCPUs (AMD EPYC)."]}}